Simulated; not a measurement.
{"defect": "interstitial O", "place": "2.6 Å inside the electrode from interface 1", "stack": "orthorhombic Hf₀.₅Zr₀.₅O₂ between TiN(111) electrodes", "series": ["Interstitial O, in a stack of orthorhombic Hf₀.₅Zr₀.₅O₂ between TiN(111) electrodes, by its depth", "Interstitial O inside the electrode, for orthorhombic Hf₀.₅Zr₀.₅O₂ between electrodes, by the electrode"], "model": "The clean cell has 356 atoms and an area of 160 Å², with sides of 15.2 and 10.5 Å. It repeats the electrode and the oxide with no vacuum, so it's a shorted capacitor with two interfaces, whose outer planes of metal are 17.9 Å apart. The electrode is 7 atomic planes of rock-salt TiN(111), ending in Ti. It's strained by +1.6% and +1.3% in the plane, to fit the oxide, which has r²SCAN's lattice. The oxide has its exact formula, with no further oxygen for the electrode. Its interior is polarised across the layers, from interface 2 towards interface 1, and its planes of Hf and Zr alternate. From interface 1 to 2, its planes of 12 cations have 12, 24, 24, 24, 24, 24 and 12 O atoms before, between and after them. The learned potential PET-MAD annealed its faces from 2200 K, with springs that kept the electrode whole and the layers from mixing. r²SCAN took the lowest of 3 such stacks, tried 28 local disturbances on it (none of the last round lowered it by over 0.06 eV), and relaxed its atoms and period. It is one model, and a real interface has many structures.", "method": "Plane-wave PAW DFT, with waves that fade out about a cutoff of 510 eV and end at 561, a shifted 2×2×1 k-mesh and 0.2 eV of Gaussian smearing, extrapolated to none. The meta-GGA r²SCAN relaxed all the atoms. The screened hybrid HSE06, the meta-GGA LAK and the GGA PBEsol are single points on its structures. Each functional's last run had a search for lower electronic states, and a free spin unless a note says otherwise. A hybrid gives the oxide the widest gap of these, and is the least suited to the metal. The learned potential PET-MAD tried it in 14 voids of this region, and relaxed 26 more starts around the best. r²SCAN relaxed 6 of the resulting forms. Before r²SCAN's lowest form was chosen, another learned potential relaxed 64 distortions of the best so far, which gave no new form to try. The lattice is the clean stack's. Every formation energy includes r²SCAN's step to a 4×4×1 mesh, which is +0.05 eV. The oxide's band edges are its bulk's in the same functional, lined up by the potential at its inner atoms. The cell is neutral, so any charge on the defect comes from the electrodes, whose Fermi level sets it. Every value is for this cell's 6.3 × 10¹³ defects per cm², with no correction to a lone defect. Inside the oxide that density favours smaller charges, lowers a positive defect's levels and raises a negative one's. No value has vibrations or temperature.", "known_errors": "Against 10 measured barriers for electrons, in stacks with stoichiometric interfaces, HSE06 was 1.34 eV off on average (42% of their size), mostly too low. That failed our check, as it did no better between like cases than predicting no change. Against 8 measured barriers for electrons, in stacks with oxidised interfaces, HSE06 was 0.80 eV off on average (25% of their size), mostly too low. That failed our check, as it did no better between like cases than predicting no change. A defect's shift of the barrier had the measured sign in 9 of 9 cases in HSE06, as a median over sites, though 7 of those medians were under 0.1 eV. No formation energy or size of a shift was checked. Where this model's barriers differ from a real gate's, a defect inside the oxide can take another charge there, and its energy differs by about its charge times that. In r²SCAN, doubling the cell's area (at one k-point) lowered the formation energies of charged defects inside the oxide by 0.07 to 0.21 eV in HfO₂ (four cases, averaging 3.5% of their mean size) and by 0.4 to 0.5 eV in SiO₂ (three, 23%). It moved two in amorphous Al₂O₃ by −0.1 and +0.7 eV, the second of which had rebuilt the small cell's glass, and two at an interface by up to 0.06 eV. A harder search, from other random starts, agreed within 0.02 eV in 22 of 23 sampled cases, and lowered one O vacancy in a glass by 1.4 eV (23%). Both used only PET-MAD. Further starts from another learned potential lowered 5 of 50 cases by over 0.1 eV, by a median of 0.4 eV (19%) and up to 4.8, and the method says whether this case had those. No search annealed, so a lower form can still be missed, above all in a glass.", "notes": ["It's only metastable here: a relaxation in which the atom left this region gave a lower formation energy, of about −4.88 eV in r²SCAN.", "In HSE06, LAK, r²SCAN and PBEsol the oxide's inner atoms hold a little charge at the Fermi level, in the tails of the electrode's states or in states of their own.", "With a free spin HSE06 makes a false magnet of this electrode (0.10 μB on its average atom), so its values here have no spin.", "In LAK the spins of far atoms differ from the clean stack's, which adds noise to that energy."], "conventions": "A formation energy exchanges atoms with O₂ molecules. Edges and peaks count from the Fermi level, and the near atoms' places from the defect, with z rising through the oxide from interface 1 to 2. The barrier runs from the Fermi level to the oxide's conduction edge. The bands' shift fades towards a far electrode because the two are shorted. The barrier's shift follows that of the bands back to the nearer interface, and a positive one raises the electrode's effective work function.", "formation_energy_eV": {"HSE06": 1.28, "LAK": 1.5, "r²SCAN": 1.15, "PBEsol": 1.1}, "electron_barrier_of_the_clean_interface_eV": {"HSE06": 0.73, "LAK": 0.5, "r²SCAN": 0.49, "PBEsol": 0.39}, "shift_of_that_barrier_eV": {"HSE06": -0.01, "LAK": -0.01, "r²SCAN": -0.01, "PBEsol": -0.01}, "agreement_of_the_functionals": {"formation_energy": "the same sign in all, with a spread of 0.40 eV, or 32% of its mean size", "shift_of_the_barrier": "within 0.02 eV of zero in all, with a spread of 0.00 eV"}, "relaxed_structure": {"r²SCAN": {"bonds_angstrom": {"O357": {"Ti85": 1.9, "Ti100": 1.9, "Ti82": 1.91, "Ti43": 2.01}}, "broken_bonds_angstrom": {"Ti82–N103": 2.8, "Ti85–N103": 2.82}, "largest_move_of_a_host_atom_angstrom": {"within 5 Å": 0.75, "beyond": 0.13}, "near_atoms_angstrom": {"O357": [0.0, 0.0, 0.0], "Ti85": [1.59, -1.0, 0.29], "Ti100": [-1.64, -0.9, 0.34], "Ti82": [-0.1, 1.89, 0.24], "Ti43": [-0.06, -0.02, -2.0], "N103": [-0.29, -0.1, 2.19], "N64": [1.65, 1.02, -1.07], "N63": [-0.08, -1.98, -1.06], "N80": [-1.74, 0.99, -1.07], "Ti124": [1.42, 0.88, 2.68], "Ti123": [-0.15, -1.89, 2.69], "N107": [2.97, -0.04, 1.5], "N104": [1.44, 2.62, 1.48], "Ti140": [-1.67, 1.02, 2.72], "N102": [1.43, -2.66, 1.48], "N118": [-1.65, -2.62, 1.5], "N119": [-3.11, 0.03, 1.47]}}}, "electrons": {"HSE06": {"oxide_edges_nearest_the_defect_in_the_clean_stack_eV": {"valence": -4.83, "conduction": 0.73}, "bader_charges": {"O357": -1.24, "Ti85": 1.91, "Ti100": 1.94, "Ti82": 1.88, "Ti43": 1.93}, "their_changes_from_the_clean_stack": {"Ti85": 0.03, "Ti100": 0.04, "Ti82": 0.03, "Ti43": 0.07}, "shift_of_the_oxide's_bands_eV_by_distance_from_that_interface": {"4 Å": 0.0, "7 Å": 0.0, "9 Å": 0.01, "12 Å": 0.02, "14 Å": 0.03}}, "LAK": {"oxide_edges_nearest_the_defect_in_the_clean_stack_eV": {"valence": -4.08, "conduction": 0.5}, "bader_charges": {"O357": -1.21, "Ti85": 1.91, "Ti100": 1.94, "Ti82": 1.89, "Ti43": 1.94}, "their_changes_from_the_clean_stack": {"Ti85": 0.02, "Ti100": 0.03, "Ti82": 0.02, "Ti43": 0.05}, "spin_on_the_near_atoms_muB": 0.07, "shift_of_the_oxide's_bands_eV_by_distance_from_that_interface": {"4 Å": 0.0, "7 Å": 0.0, "9 Å": 0.0, "12 Å": 0.01, "14 Å": 0.01}}, "r²SCAN": {"oxide_edges_nearest_the_defect_in_the_clean_stack_eV": {"valence": -3.97, "conduction": 0.49}, "bader_charges": {"O357": -1.19, "Ti85": 1.85, "Ti100": 1.88, "Ti82": 1.83, "Ti43": 1.88}, "their_changes_from_the_clean_stack": {"Ti85": 0.02, "Ti100": 0.04, "Ti82": 0.02, "Ti43": 0.06}, "spin_on_the_near_atoms_muB": 0.0, "shift_of_the_oxide's_bands_eV_by_distance_from_that_interface": {"4 Å": 0.0, "7 Å": 0.0, "9 Å": 0.01, "12 Å": 0.01, "14 Å": 0.02}}, "PBEsol": {"oxide_edges_nearest_the_defect_in_the_clean_stack_eV": {"valence": -3.49, "conduction": 0.39}, "bader_charges": {"O357": -1.15, "Ti85": 1.76, "Ti100": 1.78, "Ti82": 1.73, "Ti43": 1.78}, "their_changes_from_the_clean_stack": {"Ti85": 0.03, "Ti100": 0.04, "Ti82": 0.03, "Ti43": 0.06}, "spin_on_the_near_atoms_muB": 0.0, "shift_of_the_oxide's_bands_eV_by_distance_from_that_interface": {"4 Å": 0.0, "7 Å": 0.0, "9 Å": 0.01, "12 Å": 0.01, "14 Å": 0.02}}}, "run_times": ["survey of an interstitial's places with the learned potential PET-MAD (357 atoms): 595 s on 16 vCPUs (AMD EPYC).", "search of the defect's forms with the learned potential PET-MAD (357 atoms): 655 s on 16 vCPUs (Intel Xeon).", "relaxation with r²SCAN (356 atoms): 15 s on one H200.", "single point with r²SCAN, 2 runs (356 to 357 atoms): 2,704 to 3,447 s each on 32 vCPUs (AMD EPYC, Intel Xeon).", "relaxation with r²SCAN, 8 runs (357 atoms): 1,520 to 5,682 s each on 32 vCPUs (AMD EPYC, Intel Xeon).", "relaxations with a learned potential, and not DFT (357 atoms): 7 s on one shared H100.", "single point with r²SCAN, 2 runs (356 to 357 atoms): 122 to 243 s each on one H200.", "single point with HSE06, 3 runs (356 to 357 atoms): 126 to 2,699 s each on one H200.", "single point with LAK, 2 runs (356 to 357 atoms): 6,402 to 6,548 s each on 32 vCPUs (AMD EPYC).", "single point with PBEsol, 2 runs (356 to 357 atoms): 561 to 831 s each on 32 vCPUs (AMD EPYC)."]}